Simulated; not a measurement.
{"formula": "Mg2CrF6", "space_group": "P4_2/mnm", "property": "effective masses", "method": {"name": "r²SCAN+U without spin–orbit coupling or phonons, as the bare bands' conductivity masses, averaged over each edge's carriers at 300 K", "program": "The DFT code and BoltzTraP2 26.3.1"}, "notes": ["A carrier's mass is the harmonic mean over directions.", "The distance to the next band is the least at one k-point, among the states within 0.1 eV of the edge.", "A density-of-states mass is that of one band with both spins which would hold as many carriers.", "The moments are held in their order, which a real crystal may have lost at 300 K. Another order, even of nearly the same energy, can halve or double a heavy mass.", "Values are capped at 50 mₑ. A heavier mass is only rough, and the interpolation's noise can make it far too light.", "These masses can depend strongly on the U, and with the same U two codes differed by a quarter in one of our tests. Real carriers in such a crystal may hop as small polarons, which are left out.", "The remaining notes are on the crystal's structure and ground state.", "In our tests on five chlorides and bromides, the gap in r²SCAN with a U was up to 1.5 eV too narrow. We have tested no fluoride, whose gap may be several eV too narrow.", "r²SCAN+U can choose the wrong magnetic order, or give one to a crystal that really has none."], "caution": "Some of these results are doubtful; see the notes after them.", "structure": {"cell": {"a": 4.634, "c": 9.571}, "sites": [["Mg", "4e", 0, 0, 0.332], ["Cr", "2a", 0, 0, 0], ["F", "4f", 0.3058, 0.3058, 0], ["F", "8j", 0.2976, 0.2976, 0.3229]], "relaxed_in": "r²SCAN+U (U = 1 eV on Cr)", "starting_structure": "a guess, made by putting other elements into a known structure and scaling its cell"}, "values": {"electron_mass_mₑ": 5.3, "electron_masses_by_direction_mₑ": {"in the ab plane": 3.6, "along c": "over 50"}, "electron_density_of_states_mass_mₑ": 7.7, "effective_density_of_conduction_states_at_300_K_per_cm3": 5.3e+20, "conduction_bottom_at": "M", "distance_to_the_next_conduction_band_of_its_spin_eV": 0.0, "distance_to_the_conduction_bottom_of_the_other_spin_eV": 1.09, "hole_mass_mₑ": "over 50", "hole_masses_by_direction_mₑ": {"in the ab plane": "over 50", "along c": "over 50"}, "hole_density_of_states_mass_mₑ": 36, "effective_density_of_valence_states_at_300_K_per_cm3": 5.3e+21, "valence_top_at": "M", "distance_to_the_next_valence_band_of_its_spin_eV": 0.0, "distance_to_the_valence_top_of_the_other_spin_eV": "over 3"}, "ground_state": {"method": "r²SCAN+U", "program": "dft", "energy_above_hull_meV_per_atom": 33, "magnetic_order": "ferromagnetic", "kind_of_order_is_decided_in_this_method": false}, "notes_on_the_results": {"notes": ["Electrons, whose edge lies at M: 3.58 mₑ in the ab plane and 130 along c, with a harmonic mean of 5.30. Their density-of-states mass, that of one band with both spins which would hold as many carriers as all their valleys do, is 7.66 mₑ. Two bands of one spin meet at the edge. The other spin's edge lies about 1.09 eV higher.", "Holes, whose edge lies at M: 250 mₑ in the ab plane and 230 along c, with a harmonic mean of 240. Their density-of-states mass, that of one band with both spins which would hold as many carriers as all their valleys do, is 35.6 mₑ. Two bands of one spin meet at the edge. The other spin's edge lies about 4.92 eV lower.", "HSE06 puts the conduction bottom at Γ, so the electrons' masses may differ from these.", "HSE06 puts the valence top at Γ, so the holes' masses may differ from these.", "The gap of these bands, 1.78 eV, is well under HSE06's, 3.72, but HSE06 can overstate the gaps of such compounds, so either may be the nearer.", "The remaining notes are on the crystal's structure and ground state.", "The lowest calculated mixture of competing phases rests on the fitted energy of Cr, with which that metal's compounds are usually off by 0.1 eV for each of its atoms, and seldom by over 0.3. Alloys and other metal-rich compounds of Cr are left out in r²SCAN+U, and one of them might lower the mixture.", "The magnetic order is undecided, since the lowest states are too close to rank with confidence.", "The gap depends on the order: in r²SCAN+U and on the same k-points, another state, with opposed spins and no net moment, has a gap that is 0.13 eV wider."], "on_the_method": {"known_error": "We have no test on magnets or on bands as narrow as its electrons' and holes', whose masses depend strongly on the functional and the U, and whose real carriers often hop as small polarons."}}, "run_times": {"this_property": ["r²SCAN+U single point with band energies, 5 runs (18 atoms, 192 k-points, spin-polarised): from 8 s (bands at 40 k-points) to 39 s (bands at 320 k-points) on 16 vCPUs (AMD EPYC), summing to 1.9 min.", "r²SCAN+U single point with band energies (18 atoms, 192 k-points, bands at 1 k-point, spin-polarised): 24 s on 4 vCPUs (AMD EPYC).", "BoltzTraP2, band interpolation and Boltzmann transport (18 atoms, 4 bands, 275 irreducible k-points): 5 s on 4 vCPUs (AMD EPYC).", "Together these used 32 vCPU-minutes."]}}